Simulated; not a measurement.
{"title": "Electromigration barriers: the Hf vacancy on HfSi(001)", "crystal": {"formula": "HfSi", "structure": "FeB type", "space group": "Pnma (62)", "r²SCAN conventional cell's edges in Å, and its angles": [6.868, 3.771, 5.226, 90.0, 90.0, 90.0]}, "face": "An ideal cut, bare and relaxed, with no search for a reconstruction or segregation. It has Hf and Si outermost. Of this plane's 2 ideal cuts it's the lowest in r²SCAN, at the exact composition. Those cuts are all between whole layers. A face with only part of its top layer wasn't among them, and can be lower.", "method": "Plane-wave PAW DFT, in a periodic slab of 96 atoms, 9.1 Å thick, with its lowest layers held, about 15 Å of vacuum and a dipole correction, at the perfect crystal's lattice at 0 K, with no spin–orbit coupling or zero-point energy. The learned potential PET-MAD proposed the starting structures, and gives none of the values. Structures and vibrations are r²SCAN's, without spin, with 0.25 eV of Gaussian smearing and k-points about 0.24 Å⁻¹ apart. Energies are single points on an interpolated mesh that is twice as fine, extrapolated from 0.15 eV of smearing to none, each with a search for lower electronic and magnetic states at 0.24 Å⁻¹. PBEsol and RPBE take those structures, scaled to their own volumes of the crystal. The smooth cutoff's middle is 360 eV in r²SCAN and 360 eV in the others. In our usual cell, of 64 sites, the defect came too near its own image, so the whole search was repeated in this wider one. The runs below include every cell's, and our tests of size began from the usual cells. The chemical potentials come from a bulk cell of 96 sites. The vibrations of the saddle of hop 8 were run separately, in 9 minutes on an H100, and aren't among its listed runs.", "lab_check": "This method missed its lab check. The main method differed from 11 measured barriers of a metal's own adatom, on faces of Al, Cu, Ir, Rh and W, by 22% on average (9 too high), and gave no value for 1 more. Our limit for passing is 20%. Vacancies, formation energies and compounds' faces are unchecked.", "our_tests": "In r²SCAN, on pure metals, larger slabs moved 47 defects' easiest barriers on average by 5% of their mean size (0.29 eV at most, and 8 by over 10%), their formation energies by 10% (0.22 eV, and 22), and 39 activation energies by 4% (0.28 eV, and 7). Denser k-points moved barriers and activation energies by under 1% on average, and δD's prefactor by up to twofold. Compounds' faces weren't tested so. A search can miss a lower form or route. ", "about": "As this defect travels it carries 1 Hf atom the other way. A migration barrier is the highest saddle of the lowest route found on which the defect advances without end, over the lowest form that has the same atoms, which needn't lie on that route. How much it carries depends on its number too, so the activation energy adds its formation energy, with atoms taken from or given to the bulk. That is an effective energy at 300 °C, with the chemical potentials that the bulk's single defects set at the exact composition. δD is its number per area in equilibrium, with its vibrations' entropy, times its diffusion coefficient and an atom's volume, on a terrace with no steps or thermal expansion. Neither δD nor the activation energy is given where it forms for under 0.15 eV in this slab, since a face with so cheap a defect wouldn't stay as it was cut. Rates are from classical harmonic transition-state theory, with the forms in equilibrium with each other, and are poor for barriers under about 0.15 eV. All methods use r²SCAN's vibrations of all the free atoms, in which any mode under 0.6 THz counts as that, but for a saddle's unstable one. Diffusion is that of a walk on the listed hops. A hop with no prefactor of its own takes that of r²SCAN's limiting one, and a form with no vibrations of its own takes the entropy of r²SCAN's lowest. The walk's count of parallel paths can be threefold off. The temperatures stand for a working chip, an accelerated test and the hottest step in making its wiring, at zero pressure. The current's force isn't calculated here. Lengths are in Å, volumes in Å³, charges in e and moments in μB. Bader charges are rough, and are left out where the program found their basins unstable.", "search": {"about": "The potential tried hops of near atoms of either element into an empty site, and of two in a chain where one alone fell back. The defect had to stay within about 5 Å across, with at most three further misplaced atoms or empty sites, and no deeper than 1.6 Å. That width left out its displaced neighbours. A second search, from another seed, went on from the first. It sought no saddle over 7 eV. r²SCAN screened the likely hops by single points, and refined the lowest routes by climbing-image elastic bands.", "on the potential": {"forms": 18, "elastic bands": 109}, "in r²SCAN": {"single points": 30, "relaxations": 12, "elastic bands": 12}}, "effective formation energy of its lowest form, eV": {"RPBE": 0.6}, "supercell": [[11.3133, -6.8676, 0.0], [11.3133, 6.8676, 0.0], [0.0, 0.0, 24.0]], "top layers of the clean face, in r²SCAN": {"Si": {"mean Bader charge": -1.32}, "Hf": {"mean Bader charge": 1.39}}, "forms, with energies over each method's lowest": [{"form": 1, "energy, eV": {"r²SCAN": 0.0, "PBEsol": 0.0, "RPBE": 0.0}, "in r²SCAN": {"parts": [{"part": "Hf vacancy", "site's depth under the top": 0.1, "neighbours": {"Si": "2 at 2.41, 3 at 2.68", "Hf": "2 at 3.25"}, "neighbours in the perfect cell": {"Si": "2 at 2.60, 2 at 2.70, 1 at 2.76", "Hf": "2 at 3.22"}, "neighbours' mean Bader charges": {"Si": -1.08, "Hf": 1.4}}], "structure": {"elements, in order": "Si18Hf18Si30Hf29", "positions": [[14.1416, -3.1385, 6.5697], [2.8283, 0.2953, 7.728], [12.2561, -0.2953, 9.1828], [6.5994, 3.7291, 6.5697], [6.5994, 0.2953, 7.728], [16.0272, -0.2953, 9.1828], [10.3705, 3.7291, 6.5697], [10.3705, 0.2953, 7.728], [19.7983, -0.2953, 9.1828], [14.1416, 3.7291, 6.5697], [14.1416, 0.2953, 7.728], [0.9428, -0.2953, 9.1828], [6.5994, -3.1385, 6.5697], [17.9127, 0.2953, 7.728], [4.7139, -0.2953, 9.1828], [10.3705, -3.1385, 6.5697], [21.6838, 0.2953, 7.728], [8.485, -0.2953, 9.1828], [12.2561, -1.2051, 6.5], [12.2561, -4.6389, 7.7977], [14.1416, -2.2286, 9.1131], [16.0272, -1.2051, 6.5], [4.7139, 2.2287, 7.7977], [17.9127, -2.2286, 9.1131], [19.7983, -1.2051, 6.5], [8.485, 2.2287, 7.7977], [10.3705, 4.639, 9.1131], [12.2561, 5.6625, 6.5], [12.2561, 2.2287, 7.7977], [14.1416, 4.639, 9.1131], [4.7139, -1.2051, 6.5], [16.0272, 2.2287, 7.7977], [6.5994, -2.2286, 9.1131], [8.485, -1.2051, 6.5], [8.485, -4.6389, 7.7977], [10.3705, -2.2286, 9.1131], [12.2605, -3.7399, 10.3149], [14.1415, -3.1516, 11.7915], [2.8282, 0.2798, 13.0566], [12.2562, -0.3119, 14.5507], [12.3546, -3.8366, 15.5503], [16.0227, -3.7399, 10.315], [6.5994, 3.7091, 11.7854], [6.6002, 0.2495, 12.969], [16.027, -0.3121, 14.5508], [15.9287, -3.8361, 15.5506], [8.4834, 3.1256, 10.3251], [10.3749, 3.7145, 11.7894], [10.3675, 0.2584, 12.9724], [19.7875, -0.3253, 14.5806], [8.4899, 3.21, 15.5937], [12.2556, 3.1235, 10.3221], [14.1416, 3.7116, 11.7866], [14.1416, 0.2531, 12.9598], [0.9457, -0.2122, 14.4832], [12.2617, 3.1699, 15.5986], [16.0276, 3.1235, 10.3222], [6.5949, -3.1531, 11.7893], [17.9156, 0.2583, 12.9725], [4.7109, -0.2122, 14.4831], [16.0217, 3.1698, 15.5985], [8.4866, -3.742, 10.3251], [10.3704, -3.1584, 11.7854], [21.683, 0.2495, 12.9687], [8.4959, -0.3254, 14.5808], [8.4798, -3.6577, 15.5935], [2.8283, 1.1898, 10.4015], [12.2519, -1.2306, 11.7528], [12.2383, -4.6713, 12.9677], [14.1413, -2.2914, 14.3225], [6.592, 1.1933, 10.4018], [16.0313, -1.2306, 11.7528], [4.7314, 2.1965, 12.9679], [17.8838, -2.2973, 14.3272], [6.6166, 1.4085, 15.487], [10.368, 1.1966, 10.3959], [19.7915, -1.236, 11.7684], [8.4825, 2.1787, 12.9868], [10.4018, 4.6009, 14.333], [10.3598, 1.4017, 15.4787], [14.1416, 1.1962, 10.3907], [12.267, 5.6344, 11.7463], [12.2595, 2.178, 12.9848], [14.1417, 4.57, 14.32], [14.1416, 1.3874, 15.4774], [17.9152, 1.1966, 10.3959], [4.7029, -1.2333, 11.7464], [16.0237, 2.1781, 12.9848], [6.568, -2.2666, 14.333], [17.9234, 1.4013, 15.4789], [10.3779, -5.6743, 10.4018], [8.4916, -1.2359, 11.7684], [8.4871, -4.6889, 12.9866], [10.3996, -2.2975, 14.3274], [10.3532, -5.4587, 15.4864]]}}}, {"form": 2, "energy, eV": {"r²SCAN": 0.98, "PBEsol": 0.94, "RPBE": 0.82}, "in r²SCAN": {"parts": [{"part": "Si vacancy", "site's depth under the top": 1.0}, {"part": "Si on Hf's site", "site's depth under the top": 0.1}], "the parts' distances from each other, from an antisite's lattice site": [2.7]}}, {"form": 3, "energy, eV": {"r²SCAN": 1.07, "PBEsol": 0.82, "RPBE": 0.93}, "in r²SCAN": {"parts": [{"part": "Si vacancy", "site's depth under the top": 0.0}, {"part": "Si on Hf's site", "site's depth under the top": 0.1}, {"part": "Si on Hf's site", "site's depth under the top": 0.1}, {"part": "Hf on Si's site", "site's depth under the top": 1.0, "moment": 0.26}], "the parts' distances from each other, from an antisite's lattice site": [2.6, 2.6, 3.65, 3.77, 2.7, 2.7], "other atoms far off any site, with that distance": [["Si", 0.72], ["Si", 0.72]]}}, {"form": 4, "energy, eV": {"r²SCAN": 1.5, "PBEsol": 1.52, "RPBE": 1.38}, "in r²SCAN": {"parts": [{"part": "Hf vacancy", "site's depth under the top": 1.3}]}}, {"form": 5, "energy, eV": {"r²SCAN": 2.52, "PBEsol": 2.18, "RPBE": 2.27}, "in r²SCAN": {"parts": [{"part": "Si vacancy", "site's depth under the top": 0.0}, {"part": "Si on Hf's site", "site's depth under the top": 1.3}], "the parts' distances from each other, from an antisite's lattice site": [2.68], "other atoms far off any site, with that distance": [["Si", 0.76]]}}, {"form": 6, "energy, eV": {"r²SCAN": 2.56, "PBEsol": 2.45, "RPBE": 2.28}, "in r²SCAN": {"parts": [{"part": "Si vacancy", "site's depth under the top": 1.0}, {"part": "Si on Hf's site", "site's depth under the top": 1.3}], "the parts' distances from each other, from an antisite's lattice site": [2.75], "other atoms far off any site, with that distance": [["Si", 0.64]]}}, {"form": 7, "energy, eV": {"r²SCAN": 2.61, "PBEsol": 2.37, "RPBE": 2.31}, "in r²SCAN": {"parts": [{"part": "Hf vacancy", "site's depth under the top": 0.1}, {"part": "Si on Hf's site", "site's depth under the top": 1.3}, {"part": "Hf on Si's site", "site's depth under the top": 1.0}], "the parts' distances from each other, from an antisite's lattice site": [3.87, 2.7, 2.75]}}, {"form": 8, "energy, eV": {"r²SCAN": 2.66, "PBEsol": 2.54, "RPBE": 2.4}, "in r²SCAN": {"parts": [{"part": "Si vacancy", "site's depth under the top": 1.0}, {"part": "Si on Hf's site", "site's depth under the top": 1.3}, {"part": "Si on Hf's site", "site's depth under the top": 0.1}, {"part": "Hf on Si's site", "site's depth under the top": 1.0, "moment": 0.19}], "the parts' distances from each other, from an antisite's lattice site": [2.75, 2.7, 3.77, 3.87, 2.75, 2.7]}}, {"form": 9, "energy, eV": {"r²SCAN": 2.95, "PBEsol": 2.81, "RPBE": 2.66}, "in r²SCAN": {"parts": [{"part": "Hf vacancy", "site's depth under the top": 1.3}, {"part": "Si on Hf's site", "site's depth under the top": 0.1}, {"part": "Hf on Si's site", "site's depth under the top": 1.0}], "the parts' distances from each other, from an antisite's lattice site": [3.87, 2.75, 2.7]}}, {"form": 10, "energy, eV": {"r²SCAN": 3.34, "PBEsol": 3.03, "RPBE": 2.99}, "in r²SCAN": {"parts": [{"part": "Hf vacancy", "site's depth under the top": 0.1}, {"part": "Si on Hf's site", "site's depth under the top": 1.3}, {"part": "Hf on Si's site", "site's depth under the top": 0.0}], "the parts' distances from each other, from an antisite's lattice site": [3.39, 2.6, 2.68], "other atoms far off any site, with that distance": [["Si", 1.11], ["Hf", 1.09]]}}], "hops, with energies likewise": [{"hop": 1, "from form": 2, "to form": 1, "moves": ["Si goes 2.75 Å, from Hf's site to Si's site"], "saddle, eV": {"r²SCAN": 1.55, "PBEsol": 1.43, "RPBE": 1.35}}, {"hop": 2, "from form": 2, "to form": 3, "moves": ["Hf goes 2.59 Å, from Hf's site to Si's site", "Si goes 2.07 Å, from Si's site to Hf's site"], "saddle, eV": {"r²SCAN": 1.91, "PBEsol": 1.76, "RPBE": 1.71}, "r²SCAN Vineyard prefactor from form 1, THz": 30.0}, {"hop": 3, "from form": 4, "to form": 5, "moves": ["Si goes 2.24 Å, from Si's site to Hf's site"], "saddle, eV": {"r²SCAN": 2.6, "PBEsol": 2.32, "RPBE": 2.35}}, {"hop": 4, "from form": 4, "to form": 6, "moves": ["Si goes 2.92 Å, from Si's site to Hf's site"], "saddle, eV": {"r²SCAN": 2.99, "PBEsol": 2.84, "RPBE": 2.67}}, {"hop": 5, "from form": 9, "to form": 8, "moves": ["Si goes 2.97 Å, from Si's site to Hf's site"], "saddle, eV": {"r²SCAN": 3.08, "PBEsol": 2.85, "RPBE": 2.76}}, {"hop": 6, "from form": 8, "to form": 7, "moves": ["Si goes 2.62 Å, from Hf's site to Si's site"], "saddle, eV": {"r²SCAN": 3.14, "PBEsol": 2.93, "RPBE": 2.82}}, {"hop": 7, "from form": 2, "to form": 9, "moves": ["Hf goes 2.67 Å, from Hf's site to Si's site"], "saddle, eV": {"r²SCAN": 3.33, "PBEsol": 3.19, "RPBE": 3.01}}, {"hop": 8, "from form": 7, "to form": 6, "moves": ["Hf goes 2.67 Å, from Si's site to Hf's site"], "saddle, eV": {"r²SCAN": 3.52, "PBEsol": 3.3, "RPBE": 3.19}, "r²SCAN Vineyard prefactor from form 1, THz": 3000.0}, {"hop": 9, "from form": 5, "to form": 10, "moves": ["Hf goes 2.31 Å, from Hf's site to off the sites", "Si goes 1.48 Å, from Hf's site to off the sites"], "saddle, eV": {"r²SCAN": 3.61, "PBEsol": 3.3, "RPBE": 3.27}, "r²SCAN Vineyard prefactor from form 1, THz": 35.0}, {"hop": 10, "from form": 10, "to form": 1, "moves": ["Si goes 3.49 Å, from Si's site to Si's site", "Si goes 2.26 Å, from off the sites to Si's site", "Hf goes 1.61 Å, from off the sites to Hf's site"], "saddle, eV": {"r²SCAN": 3.64, "PBEsol": 3.34, "RPBE": 3.28}, "r²SCAN Vineyard prefactor from form 1, THz": 27.0}], "directions": {"along [010]": {"the hops in one period of r²SCAN's route, each in some orientation and sense": [2, 2, 1, 1], "limiting hop": {"r²SCAN": 2, "PBEsol": 2, "RPBE": 2}, "migration barrier, eV": {"r²SCAN": 1.91, "PBEsol": 1.76, "RPBE": 1.71, "spread": "0.20 eV, or 11% of their mean size"}, "activation energy, with its formation, eV": {"r²SCAN": 2.62, "PBEsol": 2.44, "RPBE": 2.31, "spread": "0.31 eV, or 13% of their mean size"}, "rates": {"r²SCAN unstable mode, i THz": 1.7, "r²SCAN Vineyard prefactor from form 1, in the fixed cell, THz": 30.0, "log10 of the passages over one such saddle each way, per second, over the number of defects in the lowest form": {"100 °C": {"r²SCAN": -12.3, "PBEsol": -10.3, "RPBE": -9.6, "spread": 2.7}, "300 °C": {"r²SCAN": -3.3, "PBEsol": -2.0, "RPBE": -1.5, "spread": 1.8}, "400 °C": {"r²SCAN": -0.8, "PBEsol": 0.3, "RPBE": 0.7, "spread": 1.5}}}, "log10 of the defect's own diffusion coefficient at 300 °C, in cm²/s": {"r²SCAN": -18.5, "PBEsol": -17.1, "RPBE": -16.7}, "log10 of δD, in cm³/s": {"100 °C": {"r²SCAN": -44.7, "PBEsol": -42.3, "RPBE": -40.5, "spread": 4.2}, "300 °C": {"r²SCAN": -32.3, "PBEsol": -30.8, "RPBE": -29.6, "spread": 2.7}, "400 °C": {"r²SCAN": -28.9, "PBEsol": -27.6, "RPBE": -26.6, "spread": 2.3}}, "limiting saddle, in r²SCAN": {"moving atoms": [{"element": "Hf", "off the straight line": 0.13, "neighbours": {"Si": "1 at 2.59, 1 at 2.61, 1 at 2.82, 1 at 3.00", "Hf": "1 at 2.95"}, "Bader charge": 1.18}, {"element": "Si", "off the straight line": 0.1, "neighbours": {"Si": "1 at 2.33", "Hf": "2 at 2.62, 1 at 2.74, 1 at 2.88"}, "Bader charge": -1.03}], "structure": {"elements, in order": "Si18Hf18Si30Hf29", "positions": [[14.1416, -3.1385, 6.5697], [2.8283, 0.2953, 7.728], [12.2561, -0.2953, 9.1828], [6.5994, 3.7291, 6.5697], [6.5994, 0.2953, 7.728], [16.0272, -0.2953, 9.1828], [10.3705, 3.7291, 6.5697], [10.3705, 0.2953, 7.728], [19.7983, -0.2953, 9.1828], [14.1416, 3.7291, 6.5697], [14.1416, 0.2953, 7.728], [0.9428, -0.2953, 9.1828], [6.5994, -3.1385, 6.5697], [17.9127, 0.2953, 7.728], [4.7139, -0.2953, 9.1828], [10.3705, -3.1385, 6.5697], [21.6838, 0.2953, 7.728], [8.485, -0.2953, 9.1828], [12.2561, -1.2051, 6.5], [12.2561, -4.6389, 7.7977], [14.1416, -2.2286, 9.1131], [16.0272, -1.2051, 6.5], [4.7139, 2.2287, 7.7977], [17.9127, -2.2286, 9.1131], [19.7983, -1.2051, 6.5], [8.485, 2.2287, 7.7977], [10.3705, 4.639, 9.1131], [12.2561, 5.6625, 6.5], [12.2561, 2.2287, 7.7977], [14.1416, 4.639, 9.1131], [4.7139, -1.2051, 6.5], [16.0272, 2.2287, 7.7977], [6.5994, -2.2286, 9.1131], [8.485, -1.2051, 6.5], [8.485, -4.6389, 7.7977], [10.3705, -2.2286, 9.1131], [12.2654, -3.744, 10.3074], [14.1548, -3.1413, 11.7847], [2.7581, 0.2217, 13.1752], [12.255, -0.2768, 14.5489], [12.1424, -3.637, 15.6396], [16.0245, -3.749, 10.3193], [6.5857, 3.695, 11.797], [6.6212, 0.2427, 12.9618], [16.0146, -0.3031, 14.5695], [15.926, -3.8407, 15.6529], [8.4808, 3.1243, 10.3238], [10.3673, 3.7191, 11.7751], [10.3815, 0.2793, 12.9529], [19.8907, -0.2712, 14.5453], [8.4833, 3.2098, 15.6027], [12.2633, 3.1347, 10.3289], [14.1629, 3.7188, 11.7923], [14.1404, 0.2685, 12.9609], [2.6117, 1.7887, 15.213], [12.2502, 3.29, 15.6293], [16.031, 3.1258, 10.325], [6.6031, -3.1537, 11.7954], [17.9153, 0.2458, 12.9855], [4.7744, -0.2864, 14.4557], [16.0781, 3.1562, 15.5928], [8.4788, -3.739, 10.3136], [10.3676, -3.1562, 11.7632], [21.701, 0.2604, 12.9258], [8.5189, -0.3145, 14.5679], [8.6597, -3.9035, 15.5522], [2.8353, 1.1645, 10.4459], [12.2566, -1.2221, 11.7542], [12.2524, -4.6124, 12.9285], [14.1291, -2.2912, 14.3221], [6.5921, 1.1899, 10.3946], [16.0249, -1.2258, 11.7623], [4.6958, 2.1582, 12.9905], [17.873, -2.2968, 14.3399], [6.6548, 1.3804, 15.4762], [10.3727, 1.2089, 10.3843], [19.7786, -1.2385, 11.7551], [8.483, 2.1865, 12.99], [10.3472, 4.5872, 14.2991], [10.3818, 1.4354, 15.4755], [14.1447, 1.1996, 10.3915], [12.2764, 5.6323, 11.7988], [12.2651, 2.2112, 12.9946], [14.1995, 4.5471, 14.3373], [14.133, 1.4315, 15.4728], [17.915, 1.1916, 10.4009], [4.727, -1.2236, 11.7429], [16.0427, 2.1708, 12.9855], [6.6615, -2.3074, 14.3548], [17.9594, 1.3567, 15.5059], [10.3659, -5.6619, 10.3692], [8.504, -1.237, 11.7562], [8.485, -4.703, 12.9649], [10.3532, -2.2878, 14.2747], [11.2865, -6.0823, 15.3015]]}}}, "across [010]": {"the hops in one period of r²SCAN's route, each in some orientation and sense": [10, 1, 7, 5, 6, 8, 4, 3, 9], "limiting hop": {"r²SCAN": 10, "PBEsol": 10, "RPBE": 10}, "migration barrier, eV": {"r²SCAN": 3.64, "PBEsol": 3.34, "RPBE": 3.28, "spread": "0.36 eV, or 11% of their mean size"}, "activation energy, with its formation, eV": {"r²SCAN": 4.35, "PBEsol": 4.02, "RPBE": 3.88, "spread": "0.47 eV, or 11% of their mean size"}, "rates": {"r²SCAN unstable mode, i THz": 2.1, "r²SCAN Vineyard prefactor from form 1, in the fixed cell, THz": 27.0, "log10 of the passages over one such saddle each way, per second, over the number of defects in the lowest form": {"100 °C": {"r²SCAN": -35.7, "PBEsol": -31.6, "RPBE": -30.8, "spread": 4.9}, "300 °C": {"r²SCAN": -18.6, "PBEsol": -15.9, "RPBE": -15.4, "spread": 3.2}, "400 °C": {"r²SCAN": -13.8, "PBEsol": -11.5, "RPBE": -11.1, "spread": 2.7}}}, "log10 of the defect's own diffusion coefficient at 300 °C, in cm²/s": {"r²SCAN": -32.7, "PBEsol": -30.1, "RPBE": -29.6}, "log10 of δD, in cm³/s": {"100 °C": {"r²SCAN": -67.1, "PBEsol": -62.6, "RPBE": -60.8, "spread": 6.3}, "300 °C": {"r²SCAN": -46.6, "PBEsol": -43.7, "RPBE": -42.5, "spread": 4.1}, "400 °C": {"r²SCAN": -40.9, "PBEsol": -38.5, "RPBE": -37.5, "spread": 3.4}}, "limiting saddle, in r²SCAN": {"moving atoms": [{"element": "Si", "off the straight line": 0.2, "neighbours": {"Si": "1 at 2.29", "Hf": "1 at 2.69, 1 at 2.86, 1 at 2.88"}, "Bader charge": -0.63}, {"element": "Si", "off the straight line": 0.31, "neighbours": {"Si": "1 at 2.29, 1 at 2.31, 1 at 2.70", "Hf": "1 at 2.47, 1 at 2.56, 1 at 2.66, 1 at 2.70"}, "Bader charge": -1.1}, {"element": "Hf", "off the straight line": 0.31, "neighbours": {"Si": "1 at 2.47, 1 at 2.66, 1 at 2.88, 1 at 2.95", "Hf": "1 at 2.91, 1 at 3.07"}, "Bader charge": 0.94}], "structure": {"elements, in order": "Si18Hf18Si30Hf29", "positions": [[14.1416, -3.1385, 6.5697], [2.8283, 0.2953, 7.728], [12.2561, -0.2953, 9.1828], [6.5994, 3.7291, 6.5697], [6.5994, 0.2953, 7.728], [16.0272, -0.2953, 9.1828], [10.3705, 3.7291, 6.5697], [10.3705, 0.2953, 7.728], [19.7983, -0.2953, 9.1828], [14.1416, 3.7291, 6.5697], [14.1416, 0.2953, 7.728], [0.9428, -0.2953, 9.1828], [6.5994, -3.1385, 6.5697], [17.9127, 0.2953, 7.728], [4.7139, -0.2953, 9.1828], [10.3705, -3.1385, 6.5697], [21.6838, 0.2953, 7.728], [8.485, -0.2953, 9.1828], [12.2561, -1.2051, 6.5], [12.2561, -4.6389, 7.7977], [14.1416, -2.2286, 9.1131], [16.0272, -1.2051, 6.5], [4.7139, 2.2287, 7.7977], [17.9127, -2.2286, 9.1131], [19.7983, -1.2051, 6.5], [8.485, 2.2287, 7.7977], [10.3705, 4.639, 9.1131], [12.2561, 5.6625, 6.5], [12.2561, 2.2287, 7.7977], [14.1416, 4.639, 9.1131], [4.7139, -1.2051, 6.5], [16.0272, 2.2287, 7.7977], [6.5994, -2.2286, 9.1131], [8.485, -1.2051, 6.5], [8.485, -4.6389, 7.7977], [10.3705, -2.2286, 9.1131], [12.2777, -3.7305, 10.3178], [14.1113, -3.1139, 11.9735], [2.8356, 0.2575, 13.037], [12.2005, -0.3323, 14.5602], [15.5856, -2.3871, 14.1191], [16.0106, -3.7313, 10.3468], [6.6359, 3.6948, 11.7566], [6.6085, 0.2314, 12.9599], [16.1183, -0.2093, 14.6721], [15.6466, -4.0427, 15.7048], [8.4914, 3.1217, 10.3196], [10.3836, 3.7068, 11.7936], [10.3415, 0.2585, 12.9697], [19.9029, -0.2224, 14.6055], [8.5261, 3.2003, 15.6812], [12.2571, 3.1205, 10.3233], [14.1397, 3.7049, 11.7892], [14.1218, 0.2248, 12.9886], [0.9567, -0.1732, 14.4869], [12.2515, 3.1634, 15.6137], [16.0222, 3.1143, 10.3207], [6.5806, -3.1654, 11.7823], [17.9623, 0.2939, 12.983], [4.704, -0.2373, 14.483], [16.0186, 3.1562, 15.5906], [8.4796, -3.7452, 10.3085], [10.3489, -3.1629, 11.7261], [21.6711, 0.233, 12.9406], [8.4451, -0.3204, 14.63], [8.4865, -3.5725, 15.6889], [2.8262, 1.1921, 10.4163], [12.2206, -1.2314, 11.7582], [12.1779, -4.733, 12.8838], [13.2352, -2.7775, 14.7692], [6.5897, 1.1998, 10.3897], [16.0802, -1.2082, 11.7364], [4.7771, 2.1429, 12.9592], [18.1311, -2.2247, 14.315], [6.6166, 1.431, 15.456], [10.3692, 1.1959, 10.3934], [19.8059, -1.2321, 11.7574], [8.4758, 2.1856, 13.0091], [10.4105, 4.6044, 14.3421], [10.3455, 1.3817, 15.4974], [14.1368, 1.1881, 10.4072], [12.273, 5.6328, 11.7438], [12.257, 2.1697, 12.9932], [14.1323, 4.5651, 14.3233], [14.1223, 1.3829, 15.499], [17.9152, 1.1927, 10.3946], [4.7013, -1.2368, 11.7375], [16.0097, 2.1525, 12.987], [6.5544, -2.2762, 14.3187], [17.9858, 1.448, 15.4987], [10.3799, -5.6632, 10.3777], [8.4778, -1.2419, 11.7561], [8.4992, -4.6602, 12.9904], [10.2544, -2.2731, 14.2381], [10.4088, -5.273, 15.3543]]}}}}, "in a cell of 64 sites, which isn't used": {"effective formation energy, eV": {"r²SCAN": 0.73, "RPBE": 0.62}, "migration barrier, eV": {"along [010]": {"r²SCAN": 1.85, "PBEsol": 1.69, "RPBE": 1.65}, "across [010]": {"r²SCAN": 3.57, "PBEsol": 3.25, "RPBE": 3.22}}}, "for reference, copper's vacancy on (111), calculated alike": {"migration barrier, eV": {"r²SCAN": 0.74, "PBEsol": 0.75, "RPBE": 0.63}, "activation energy, with its formation, eV": {"r²SCAN": 1.61, "PBEsol": 1.68, "RPBE": 1.35}}, "doubts": ["Some of these results are doubtful; see the notes after them."], "notes_on_the_results": {"doubts": ["The search found other magnetic states, lower by up to 0.04 eV in r²SCAN. Their energies are used, but their structures weren't relaxed again. r²SCAN tends to overstate metals' magnetism.", "In r²SCAN the Si adatom on (001) forms for under 0.15 eV, so in equilibrium this face wouldn't stay as it was cut."]}, "run_times": ["r²SCAN relaxation of the crystal, and its stresses in each functional, in the DFT code (8 atoms): 178 s on 16 vCPUs (Intel Xeon).", "r²SCAN relaxation of the clean face in the DFT code (16 atoms): 35 s on 16 vCPUs (Intel Xeon).", "r²SCAN relaxation, 26 runs (63 to 96 atoms): 8 to 21 s each on one H100.", "r²SCAN single point, with a search for lower electronic states, in the DFT code, 44 runs (63 to 96 atoms): 19 to 69 s each on one H100.", "PBEsol single point, with a search for lower electronic states, in the DFT code (64 atoms): 150 s on 16 vCPUs (Intel Xeon).", "RPBE single point, with a search for lower electronic states, in the DFT code (64 atoms): 311 s on 16 vCPUs (Intel Xeon).", "r²SCAN vibrations in the DFT code (64 atoms): 1,692 s on 16 vCPUs (Intel Xeon).", "search for forms and paths on a learned potential, 3 runs (63 to 95 atoms): 779 to 2,208 s each on 16 vCPUs (AMD EPYC).", "r²SCAN single points on proposed structures in the DFT code, 11 runs (63 to 95 atoms): 11 to 23 s each on one H100.", "r²SCAN climbing-image elastic band in the DFT code, 9 runs (63 atoms): 575 to 1,265 s each on 16 vCPUs (AMD EPYC, Intel Xeon).", "r²SCAN climbing-image elastic band in the DFT code, 18 runs (63 to 95 atoms): 20 to 44 s each on one H100.", "PBEsol single point, with a search for lower electronic states, in the DFT code, 43 runs (63 to 96 atoms): 13 to 34 s each on one H100.", "RPBE single point, with a search for lower electronic states, in the DFT code, 43 runs (63 to 96 atoms): 14 to 44 s each on one H100.", "r²SCAN vibrations, for some of the atoms, in the DFT code, 26 runs (63 to 95 atoms): 75 to 142 s each on one H100.", "r²SCAN vibrations in the DFT code (96 atoms): 79 s on one H100."]}